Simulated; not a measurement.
{"formula": "C13H19NO2", "space_group": "P-1", "property": "relaxed structure and formation energy", "method": {"name": "r²SCAN+rVV10", "program": "dft", "known_error": "On molecular and organic crystals with hydrogen in our tests, none with a Hubbard U, it put 14 formation energies 0.1 eV per atom below their measured enthalpies, and made volumes 5% too small, on average. Its competing phases and elements may have used any of our builds. Put on one zero, their energies agreed within 0.13 meV per atom in nine of ten, but about one magnetic run in fifty ended in another state."}, "notes": ["The hull is built from a list of measured and predicted phases of these elements, in the same method. Most of those were relaxed by a learned potential and then loosely by DFT, which in a few left the potential's cell as it was.", "The formation energy leaves out zero-point energy, which matters with so much hydrogen, and in our tests those of compounds rich in N–H bonds lay 0.06 to 0.19 eV per atom below their measured enthalpies.", "The cohesive energy is relative to free atoms, and not to free molecules.", "An organic compound can lie far above the hull and still keep, since its bonds change only over high barriers.", "The groups are judged by their atoms' distances, and leave out bonds to metals.", "A label such as C1 counts that element's sites, in the structure's order.", "The formation energy is relative to graphite, H₂ molecules, O₂ molecules and N₂ molecules.", "Our list of phases has no other structure of this formula, so none was compared.", "In a crystal of molecules, the gap in r²SCAN+rVV10 was typically 35 to 45% narrower than by G₀W₀ in our tests."], "structure": {"cell": {"a": 5.38, "b": 10.307, "c": 10.539, "alpha": 105.39, "beta": 98.37, "gamma": 91.24}, "sites": [["C", "2i", 0.0268, 0.2318, 0.3704], ["C", "2i", 0.1141, 0.3064, 0.9888], ["C", "2i", 0.1905, 0.1669, 0.9888], ["C", "2i", 0.2144, 0.7188, 0.6851], ["C", "2i", 0.2189, 0.5691, 0.67], ["C", "2i", 0.3489, 0.3078, 0.8047], ["C", "2i", 0.3818, 0.1595, 0.7852], ["C", "2i", 0.3959, 0.682, 0.3716], ["C", "2i", 0.4165, 0.1272, 0.9194], ["C", "2i", 0.4003, 0.8859, 0.2895], ["C", "2i", 0.4191, 0.8354, 0.4131], ["C", "2i", 0.4367, 0.5312, 0.7607], ["C", "2i", 0.4545, 0.3818, 0.7363], ["H", "2i", -0.0076, 0.8769, 0.6442], ["H", "2i", 0.0262, 0.0973, 0.9399], ["H", "2i", 0.0756, 0.2825, 0.477], ["H", "2i", 0.038, 0.5334, 0.6881], ["H", "2i", 0.1455, 0.4624, 0.9111], ["H", "2i", 0.1823, 0.2562, 0.3226], ["H", "2i", 0.2076, 0.1035, 0.7257], ["H", "2i", 0.1968, 0.647, 0.3364], ["H", "2i", 0.225, 0.1641, 0.0927], ["H", "2i", 0.2285, 0.5209, 0.5645], ["H", "2i", 0.2239, 0.8439, 0.2236], ["H", "2i", 0.2748, 0.8753, 0.4735], ["H", "2i", 0.3869, 0.4256, 0.2556], ["H", "2i", 0.4169, 0.5802, 0.8638], ["H", "2i", 0.3988, 0.129, 0.5243], ["H", "2i", 0.3999, 0.9956, 0.3128], ["H", "2i", 0.4414, 0.0196, 0.9028], ["H", "2i", 0.4127, 0.8175, 0.0183], ["H", "2i", 0.4533, 0.6431, 0.4582], ["O", "2i", 0.0243, 0.6342, 0.933], ["O", "2i", 0.3988, 0.7951, 0.7369], ["N", "2i", 0.2004, 0.3659, 0.9021]], "relaxed_in": "r²SCAN+rVV10", "before_relaxation": {"source": "a measured one from the Crystallography Open Database", "space_group": "P-1", "cell": {"a": 5.498, "b": 10.406, "c": 10.722, "alpha": 104.69, "beta": 97.76, "gamma": 91.15}, "sites": [["C", "2i", 0.0193, 0.2333, 0.3651], ["C", "2i", 0.1144, 0.3073, 0.9888], ["C", "2i", 0.1883, 0.1684, 0.9885], ["C", "2i", 0.2162, 0.7172, 0.6893], ["C", "2i", 0.2225, 0.5689, 0.6747], ["C", "2i", 0.3484, 0.3084, 0.8066], ["C", "2i", 0.3779, 0.161, 0.7877], ["C", "2i", 0.3989, 0.6808, 0.3664], ["C", "2i", 0.4101, 0.1282, 0.9188], ["C", "2i", 0.4142, 0.8857, 0.289], ["C", "2i", 0.4259, 0.8322, 0.4084], ["C", "2i", 0.4346, 0.5303, 0.7633], ["C", "2i", 0.452, 0.3819, 0.7398], ["H", "2i", 0.001, 0.8628, 0.6455], ["H", "2i", 0.0474, 0.1046, 0.9455], ["H", "2i", 0.0607, 0.2787, 0.4579], ["H", "2i", 0.0654, 0.5362, 0.6943], ["H", "2i", 0.15, 0.448, 0.9076], ["H", "2i", 0.1518, 0.2519, 0.3184], ["H", "2i", 0.2224, 0.1133, 0.7361], ["H", "2i", 0.2232, 0.6532, 0.3351], ["H", "2i", 0.2268, 0.1624, 0.0797], ["H", "2i", 0.2363, 0.5239, 0.5829], ["H", "2i", 0.255, 0.8558, 0.2325], ["H", "2i", 0.2924, 0.8674, 0.4586], ["H", "2i", 0.4091, 0.4305, 0.2508], ["H", "2i", 0.4129, 0.5686, 0.8553], ["H", "2i", 0.415, 0.1387, 0.5348], ["H", "2i", 0.4232, 0.9842, 0.3164], ["H", "2i", 0.4293, 0.0315, 0.9059], ["H", "2i", 0.4391, 0.8241, 0.0268], ["H", "2i", 0.4495, 0.6462, 0.4433], ["O", "2i", 0.0203, 0.6342, 0.9342], ["O", "2i", 0.3942, 0.792, 0.7398], ["N", "2i", 0.1993, 0.3659, 0.9027]]}}, "values": {"formation_energy_eV_per_atom": -0.228, "energy_above_hull_meV_per_atom": 109, "cohesive_energy_eV_per_atom": 4.66, "band_gap_eV": 3.36, "gap_is_direct": true, "least_direct_gap_eV": 3.36, "density_g_per_cm3": 1.32, "volume_Å3_per_atom": 7.95, "magnetic_order": "none", "covalent_groups_of_non_metals_per_formula_unit": {"C13H19NO2": 1}, "dimensions_of_bonding": 0, "is_polar": false, "nearest_neighbours_Å": {"H–N": 1.03, "C–H": 1.09, "C–O": 1.22, "C–C": 1.35}, "neighbours": {"C1": "3 H (2 at 1.09 and 1 at 1.10 Å) and 1 C at 1.50 Å", "C2": "1 O at 1.24 Å, 1 N at 1.35 Å and 1 C at 1.50 Å", "C3, C5, C8, C9, C10, C11 and C12": "2 H at 1.09 to 1.10 Å (106 to 108° apart) and 2 C at 1.50 to 1.53 Å (C–C–C 109 to 114°)", "C4": "1 O at 1.22 Å and 2 C at 1.50 and 1.51 Å", "C6": "2 C at 1.35 and 1.51 Å and 1 N at 1.41 Å", "C7": "1 H at 1.10 Å and 3 C (1 at 1.51 and 2 at 1.52 Å)", "C13": "3 C (1 at 1.35, 1 at 1.50 and 1 at 1.51 Å)", "H1, H2, H3, H4, H6, H7, H8, H9, H10, H11, H12, H13, H14, H15, H16, H17, H18 and H19": "1 C at 1.09 to 1.10 Å", "H5": "1 N at 1.03 Å, facing 1 O at 1.87 Å (N–H···O 175°)", "O1 and O2": "1 C at 1.22 to 1.24 Å", "N": "1 H at 1.03 Å and 2 C at 1.35 and 1.41 Å (C–N–C 127°)"}, "lowest_mixture_of_other_formulas": [{"formula": "CH4", "space_group": "I-43m", "share_of_atoms": 0.429, "formation_energy_eV_per_atom": -0.258, "structure_is_from": "the Materials Project"}, {"formula": "C", "share_of_atoms": 0.286}, {"formula": "NH3·H2O", "space_group": "Pbca", "share_of_atoms": 0.2, "formation_energy_eV_per_atom": -0.675}, {"formula": "H2O", "space_group": "R-3", "share_of_atoms": 0.086, "formation_energy_eV_per_atom": -1.067, "structure_is_from": "the Materials Project"}], "energy_above_that_mixture_meV_per_atom": 109}, "measured": ["Measured at 100 K: a = 5.498 Å, b = 10.406 Å, c = 10.722 Å, α = 104.69°, β = 97.76° and γ = 91.15° (Zewge et al., Acta Crystallographica E, 2007; COD 2215578). The relaxed volume is 5.2% smaller. In the measured cell, the relaxed fractional coordinates put every atom but H within 0.08 Å of its measured place, and every H within 0.21 Å. A measured place of H is often rough, above all where it was found with X-rays, which hardly see H and put it too near the atom that it is bonded to."], "notes_on_the_results": {"notes": ["DFT reaches this structure both by itself and after a learned potential has taken the relaxation's first steps. No distortion of lower symmetry was looked for, except any that an order of spins or orbitals brings, so the crystal may be unstable against one.", "Its volume ends 5% smaller than in the measured structure from which it began. The calculation leaves out thermal and zero-point expansion.", "The strongest bonds, judged by their lengths, form separate C₁₃H₁₉O₂N groups, and the shortest contact between those is H–O at 1.87 Å. Between atoms other than H it is O–N at 2.89 Å.", "No moments survive from a start with parallel spins.", "The band gap is direct, at the zone-boundary point k = (0.5, 0, −0.5). Here k is in the reciprocal axes of the conventional cell."]}, "run_times": {"relaxation_and_ground_state": ["The learned potential PET-MAD, first guess at the structure, which DFT may not use (70 atoms): 45 s on 4 vCPUs (AMD EPYC).", "r²SCAN+rVV10 single point, 2 runs (70 atoms, spin-polarised): 19 s (16 k-points) and 20 s (20 k-points) on 16 vCPUs (Intel Xeon).", "r²SCAN+rVV10 relaxation, 3 runs (70 atoms): from 24 s (12 k-points, 12 steps) to 71 s (16 k-points, 15 steps) on 16 vCPUs (Intel Xeon), summing to 2.0 min.", "r²SCAN+rVV10 single point with band energies, 2 runs (70 atoms, 20 k-points): 16 s (bands at 34 k-points) and 34 s (bands at 80 k-points) on 16 vCPUs (Intel Xeon).", "Together these used 60 vCPU-minutes."]}}